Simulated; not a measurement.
{"formula": "BiSiTe3", "space_group": "R-3", "property": "self-trapping of a carrier as a small polaron", "of": {"carrier": "electron"}, "method": {"name": "r²SCAN+rVV10 supercell at one k-point, searched from several distortions in PBEsol, with the carrier's self-interaction avoided by taking its energy from an orbital of the distorted, neutral cell and its forces from a run with a twentieth of it, and corrected for the cell's size", "program": "VASP 6.6.1, with our DFT code for the permittivities, and pydefect 0.10.1 for the correction", "known_error": "In 34 cases in oxides and halides, of which only three were free holes, it agreed with measurement on whether a carrier traps itself."}, "notes": ["A starting distortion around a single atom was calculated for Bi, and for no other element.", "The values leave out spin–orbit coupling.", "The remaining notes are on the crystal's structure and ground state.", "The ground state's two gaps alone don't show whether spin–orbit coupling has inverted the bands.", "Without spin–orbit coupling, the gap in r²SCAN+rVV10 of a compound of Pb, Bi or Po can be far wider than the real one, as it is in PbTe and Bi₂Te₃.", "With spin–orbit coupling a gap in r²SCAN+rVV10 is usually too narrow, unless the bands are inverted, so it needn't be nearer the real one than the gap without."], "values": {"trapping_energy_eV": 0.0}, "structure": {"cell": {"a": 7.302, "c": 21.84}, "sites": [["Bi", "6c", 0, 0, 0.1671], ["Si", "6c", 0, 0, 0.4471], ["Te", "18f", 0.002, 0.3272, 0.591]], "relaxed_in": "r²SCAN+rVV10", "starting_structure": "a calculated one from the Open Quantum Materials Database"}, "ground_state": {"method": "r²SCAN+rVV10", "program": "our DFT code", "energy_above_hull_meV_per_atom": 0, "magnetic_order": "none"}, "notes_on_the_results": {"notes": ["The supercell has 50 atoms, and its images lie 11.1 Å apart. In that cell, at one mean-value k-point, away from Γ, VASP relaxed four starting distortions with PBEsol, and then with r²SCAN+rVV10 the lowest that stayed localised and the likeliest that didn't. In r²SCAN+rVV10, at that k-point, the undistorted cell's lowest empty orbital is 55% on Bi, 36% on Te and 9% on Si, counting only what lies within spheres about the atoms, which would miss much of it if it is s-like. The electron's level is the energy of the lowest empty orbital of the distorted, neutral cell.", "A localised electron is only metastable, and costs 0.19 eV more than a free one at the conduction-band bottom. So the trapping energy is given as 0. Its level lies 0.51 eV below that edge, and the distortion costs 0.70 eV.", "The carrier is shared by two Bi, which close from 4.21 to 3.49 Å and hold 22% of its orbital each.", "These energies already include pydefect's correction for the cell's small size, mostly for the ions' polarisation beyond it. It lowers the electron's energy by 0.07 eV and deepens its level by 0.12 eV, but those parts depend on the supercell, and only the totals belong to the crystal. The correction uses a high-frequency permittivity of 9.1 to 15.1 by axis, and a static permittivity of 10 to 33 by axis."]}, "run_times": {"this_property": ["Our DFT code, r²SCAN single point, 2 runs (10 atoms): 7 s (32 k-points) and 12 s (5×5×5 k-mesh) on 4 vCPUs (AMD EPYC).", "Our DFT code, r²SCAN single point with band energies, 2 runs (10 atoms, 32 k-points): 7 s (bands at 4 k-points) and 21 s (bands at 51 k-points) on 4 vCPUs (AMD EPYC).", "Our DFT code, r²SCAN DFPT Γ-point phonons, permittivity and Born charges with their ground state (10 atoms, 81 k-points, further k-points of its own for the field's response): 97 s on 16 vCPUs (AMD EPYC).", "pydefect, finite-size charge corrections, 3 runs: 2 to 3 s each on 4 vCPUs (AMD EPYC), summing to 7 s."]}}